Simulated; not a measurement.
{"formula": "AlRuO4", "space_group": "P2_1/c", "property": "surface energy and band edges", "of": {"face": "(0 0 1)", "termination": "2 O, with AlRu at 0.74 Å beneath it as cut"}, "method": {"name": "r²SCAN on a slab", "program": "dft", "known_error": "Magnets with a gap are untested, and on ten faces of other crystals ionisation energies were on average 0.8 eV too low in r²SCAN and 0.4 eV off in HSE06, and up to 1.7 and 1.1 too low."}, "notes": ["The slab was started in the crystal's magnetic order, and no other was tried at the face.", "The band edges are the crystal's own, and leave out the face's states in the gap.", "The moments are sizes, for each element's outermost atoms, however deep those lie. Each is within a sphere whose radius is about 0.4 of its atom's shortest bond, so a change in that bond at the face changes the value by that alone.", "The cut breaks 8.3 Al–O (1.91 Å) and 8.3 Ru–O (1.93 Å) bonds per nm², for the two new faces together.", "The slab's atoms weren't shaken in DFT, so any distortion that orders the orbitals at the face may have been missed. In our tests with a U on six faces whose ions have a choice of orbitals, shaking lowered two surface energies, by 12 and 23%.", "The slab is bare and stoichiometric. A learned potential (PET-OMat) chose its cut and starting positions, from which r²SCAN relaxed it, with its middle held. A reconstruction may have been missed.", "The remaining notes are on the crystal's structure and ground state.", "r²SCAN can choose the wrong magnetic order, or give one to a crystal that really has none."], "caution": "The crystal's structure or ground state is in some doubt; see the notes after the results.", "structure": {"cell": {"a": 5.343, "b": 4.494, "c": 5.358, "beta": 114.04}, "sites": [["Al", "2a", 0, 0, 0], ["Ru", "2d", 0.5, 0, 0.5], ["O", "4e", 0.1496, 0.1974, 0.3457], ["O", "4e", 0.3424, 0.692, 0.6477]], "relaxed_in": "r²SCAN", "starting_structure": "a calculated one from the Alexandria database", "slab": {"atoms": 120, "thickness_A": 24.5, "surface_cell": {"a": 4.49, "b": 10.69, "gamma": 90.0}}}, "values": {"surface_energy_J_per_m2": 1.64, "ionisation_energy_eV": 6.38, "electron_affinity_eV": 5.85, "gap_at_face_eV": 0.36, "filled_surface_states_above_valence_top_eV": 0.17, "tensile_surface_stress_averaged_over_directions_N_per_m": 1.6, "outer_atoms_move_out_from_slab_middle_A": {"O": {"least": -0.1, "greatest": 0.02}}, "moment_within_spheres_of_topmost_atoms_μB": {"Ru": 1.23}, "their_moment_within_spheres_in_the_crystal_μB": {"Ru": 1.4}}, "ground_state": {"method": "r²SCAN", "program": "dft", "energy_above_hull_meV_per_atom": 7, "magnetic_order": "antiferromagnetic"}, "notes_on_the_results": {"notes": ["A calculation of the band edges in HSE06 failed.", "The remaining notes are on the crystal's structure and ground state.", "The crystal lies 7 meV per atom above another structure of this formula, one from our own calculations in space group I4_1md.", "Without a U, the gap in r²SCAN of a compound with moments on an open d shell can be several times too narrow.", "The ground state leaves out spin–orbit coupling, which is strong on Ru, and can change or remove the moments, and with them the order and any gap."]}, "run_times": {"this_property": ["The learned potential PET-OMat, first guess at the structure, which DFT may not use (24 atoms): 13 s on 4 vCPUs (AMD EPYC).", "The learned potential PET-OMat, screening and relaxations of candidate slabs, 4 runs: from 87 s (at most 96 atoms, 1 face) to 9.3 min (at most 96 atoms, 10 faces) on 16 vCPUs, summing to 18 min.", "r²SCAN relaxation in a fixed cell, 7 runs (spin-polarised, cell with vacuum): from 1.8 min (72 atoms, 15 k-points, 7 steps) to 10 min (144 atoms, 24 k-points, 7 steps) on 16 vCPUs, summing to 33 min.", "r²SCAN single point, 12 runs (spin-polarised): from 11 s (24 atoms, 147 k-points) to 4.2 min (120 atoms, 18 k-points, cell with vacuum) on 16 vCPUs (AMD EPYC), summing to 16 min.", "r²SCAN single point (144 atoms, 48 k-points, spin-polarised, cell with vacuum): 4.8 min on 32 vCPUs (AMD EPYC).", "r²SCAN single point with band energies (144 atoms, 48 k-points, bands at 17 k-points, spin-polarised, cell with vacuum): 7.3 min on 32 vCPUs (AMD EPYC).", "r²SCAN single point with band energies (24 atoms, 32 k-points, bands at 1 k-point, spin-polarised): 15 s on 4 vCPUs (AMD EPYC).", "r²SCAN single point with band energies, 3 runs (spin-polarised): from 9 s (24 atoms, 105 k-points, bands at 1 k-point) to 7.0 min (120 atoms, 18 k-points, bands at 22 k-points, cell with vacuum) on 16 vCPUs (AMD EPYC), summing to 13 min.", "HSE06 single point with band energies (24 atoms, 32 k-points, bands at 7 k-points, spin-polarised): 61 s on 16 vCPUs (AMD EPYC).", "HSE06 single point, with its SCF unconverged (96 atoms, 6 k-points, spin-polarised, cell with vacuum): 9.8 min on 32 vCPUs (AMD EPYC).", "HSE06 single point, with its SCF unconverged, 2 runs (72 atoms, spin-polarised, cell with vacuum): 9.3 min (6 k-points) and 12 min (8 k-points) on 16 vCPUs (AMD EPYC).", "HSE06 single point (96 atoms, 6 k-points, spin-polarised, cell with vacuum): 2.8 h on 32 vCPUs (AMD EPYC).", "HSE06 single point (72 atoms, 6 k-points, spin-polarised, cell with vacuum): 1.8 h on 16 vCPUs (AMD EPYC).", "HSE06 single point, unfinished (72 atoms, 8 k-points, spin-polarised, cell with vacuum): 17 h on 16 vCPUs (AMD EPYC).", "Together these used 425 vCPU-hours.", "These runs were for 3 cuts of its faces together."]}}